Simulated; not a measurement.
{"formula": "Pt3In2Bi", "space_group": "Cmcm", "property": "Bader charges", "method": {"name": "r²SCAN, with Bader's analysis of the density", "program": "our DFT code", "known_error": "In our tests on over 100 crystals, our DFT code's and VASP's mean charges of an element differed by 0.01 e in the median, and by about 0.3 e at most, in perchlorates, where our DFT code's match a calculation with all the electrons."}, "notes": ["A Bader charge is not an oxidation state: in a salt it's usually smaller, and in an alloy it also counts how the atoms share the space.", "Our own script averages the atoms' charges, and gives any maximum of the density on a bond between two like atoms of a non-metal or metalloid to those atoms.", "Electrons between the atoms, as in an electride, count as an atom's unless the density has a maximum there.", "The values leave out spin–orbit coupling."], "structure": {"cell": {"a": 12.604, "b": 7.254, "c": 5.535}, "sites": [["Pt", "4a", 0, 0, 0], ["Pt", "8e", 0.3284, 0, 0], ["In", "8g", 0.1671, 0.1664, 0.25], ["Bi", "4c", 0, 0.6684, 0.25]], "relaxed_in": "r²SCAN", "starting_structure": "a calculated one from the Alexandria database"}, "values": {"mean_charges_e": {"Pt": -0.83, "In": 0.88, "Bi": 0.72}, "mean_basin_volumes_Å3": {"Pt": 22.9, "In": 17.8, "Bi": 22.4}}, "ground_state": {"method": "r²SCAN", "program": "our DFT code", "energy_above_hull_meV_per_atom": 7, "magnetic_order": "none"}, "run_times": {"this_property": ["Our DFT code, r²SCAN single point with Bader charges (12 atoms, 360 k-points): 15 s on 16 vCPUs (AMD EPYC)."]}}